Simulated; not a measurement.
{"formula": "La2RuCu3Ge4", "space_group": "P-4m2", "property": "relaxed structure and formation energy", "method": {"name": "r²SCAN", "program": "dft", "known_error": "On alloys and other crystals with few anions or none in our tests, it missed measured formation enthalpies by 0.05 eV per atom and volumes by 1.5% on average. Its competing phases and elements may have used any of our builds. Put on one zero, their energies agreed within 0.13 meV per atom in nine of ten, but about one magnetic run in fifty ended in another state."}, "notes": ["A learned potential took the relaxation's first steps, and DFT finished it. No distortion of lower symmetry was looked for, except any that an order of spins or orbitals brings, so the crystal may be unstable against one.", "The hull is built from a list of measured and predicted phases of these elements, in the same method. Most of those were relaxed by a learned potential and then loosely by DFT, which in a few left the potential's cell as it was.", "In our tests the cohesive energies of 22 transition metals missed by 0.4 eV per atom on average, and a compound carries its elements' errors in proportion.", "The states at the Fermi level are averaged over about 0.1 eV.", "A label such as Cu1 counts that element's sites, in the structure's order.", "The formation energy is relative to double hcp La, hcp Ru, fcc Cu and diamond Ge.", "Our list of phases has no other structure of this formula, so none was compared.", "The calculation leaves out spin–orbit coupling, which is strong on Ru, and can change or remove the moments, and with them the order and any gap."], "caution": "Some of these results are doubtful; see the notes after them.", "structure": {"cell": {"a": 4.243, "c": 10.107}, "sites": [["La", "2g", 0, 0.5, 0.2526], ["Ru", "1a", 0, 0, 0], ["Cu", "1b", 0.5, 0.5, 0], ["Cu", "2g", 0, 0.5, 0.6265], ["Ge", "1c", 0.5, 0.5, 0.5], ["Ge", "1d", 0, 0, 0.5], ["Ge", "2g", 0, 0.5, 0.8717]], "relaxed_in": "r²SCAN", "before_relaxation": {"source": "a calculated one from the Alexandria database", "space_group": "P-4m2", "cell": {"a": 4.298, "c": 10.068}, "sites": [["La", "2g", 0, 0.5, 0.2512], ["Ru", "1a", 0, 0, 0], ["Cu", "1b", 0.5, 0.5, 0], ["Cu", "2g", 0, 0.5, 0.6276], ["Ge", "1c", 0.5, 0.5, 0.5], ["Ge", "1d", 0, 0, 0.5], ["Ge", "2g", 0, 0.5, 0.8726]]}}, "values": {"formation_energy_eV_per_atom": -0.547, "energy_above_hull_meV_per_atom": 88, "cohesive_energy_eV_per_atom": 4.68, "band_gap_eV": 0.0, "states_at_fermi_level_per_eV_per_atom": 0.44, "unenhanced_sommerfeld_coefficient_mJ_per_K2_per_mol_of_atoms": 1.05, "density_g_per_cm3": 7.85, "volume_Å3_per_atom": 18.2, "magnetic_order": "antiferromagnetic", "kind_of_order_is_decided_in_this_method": true, "net_moment_μB_per_formula_unit": 0.0, "dimensions_of_bonding": 3, "is_polar": false, "nearest_neighbours_Å": {"Cu–Ge": 2.48, "Ru–Ge": 2.49, "La–Cu": 3.24}, "neighbours": {"La": "6 Cu (4 at 3.24 and 2 at 3.32 Å), 8 Ge (4 at 3.25 and 4 at 3.28 Å) and 2 Ru at 3.32 Å [1 more Ge at 3.85 Å]", "Ru": "4 Ge at 2.49 Å, 4 Cu at 3.00 Å and 4 La at 3.32 Å", "Cu1": "4 Ge at 2.49 Å, 4 Ru at 3.00 Å and 4 La at 3.32 Å", "Cu2": "5 Ge at 2.48 Å and 4 La at 3.24 Å", "Ge1 and Ge2": "4 Cu at 2.48 Å, 4 Ge at 3.00 Å and 4 La at 3.28 Å", "Ge3": "3 Cu (1 at 2.48 and 2 at 2.49 Å), 2 Ru at 2.49 Å and 4 La at 3.25 Å [1 more La at 3.85 Å]"}, "shortest_distances_of_other_pairs_Å": {"Cu–Cu": 3.94}, "lowest_mixture_of_other_formulas": [{"formula": "LaCu2Ge2", "space_group": "I4/mmm", "share_of_atoms": 0.75, "formation_energy_eV_per_atom": -0.601, "structure_is_from": "the Materials Project"}, {"formula": "LaRu2Ge2", "space_group": "I4/mmm", "share_of_atoms": 0.25, "formation_energy_eV_per_atom": -0.738, "structure_is_from": "the Materials Project"}], "energy_above_that_mixture_meV_per_atom": 88}, "notes_on_the_results": {"notes": ["Only some starts reach its moments, and DFT often gives such a metal moments that the real one lacks, so this one's may not be real."]}, "run_times": {"relaxation_and_ground_state": ["The learned potential PET-MAD, first guess at the structure, which DFT may not use (10 atoms): 14 s on 4 vCPUs (AMD EPYC).", "r²SCAN single point, 10 runs (10 atoms): from 10 s (216 k-points, light settings) to 44 s (64 k-points, spin-polarised) on 4 vCPUs (Intel Xeon), summing to 4.4 min.", "r²SCAN single point, 6 runs (20 atoms, spin-polarised): from 27 s (100 k-points, light settings) to 94 s (243 k-points) on 16 vCPUs (Intel Xeon), summing to 5.0 min.", "r²SCAN relaxation (10 atoms, 200 k-points, 5 steps): 66 s on 4 vCPUs (Intel Xeon).", "r²SCAN relaxation, 2 runs (10 atoms): 21 s (486 k-points, 4 steps) and 24 s (216 k-points, 5 steps) on 16 vCPUs (Intel Xeon).", "r²SCAN single point with band energies (20 atoms, 243 k-points, bands at 65 k-points, spin-polarised): 2.8 min on 16 vCPUs (Intel Xeon).", "Together these used 2.7 vCPU-hours."]}}